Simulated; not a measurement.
{"formula": "Li2BaMg(PO4)2", "space_group": "P-3", "property": "lattice thermal conductivity", "of": {"temperature_K": 600}, "method": {"name": "the phonons' Boltzmann equation with three-phonon, four-phonon and isotope scattering, and wave-like tunnelling between branches, on forces from r²SCAN", "program": "The DFT code, phono3py 4.13 and FourPhonon 1.3, with our own scripts for the force constants", "known_error": "In our test of r²SCAN near 300 K on 7 crystals with such strongly damped phonons, it was typically a factor of 1.4 from the measured value, and mostly too low."}, "notes": ["The crystal is taken as perfectly ordered, and any mixing of its elements on one kind of site, as in a solid solution, would usually lower the conductivity, and greatly if their masses differ widely.", "The conductivity is a mean over directions, for the perfect lattice as it is at 0 K, whether or not that survives to this temperature.", "The force constants were fitted to the forces in 100 randomly displaced supercells, with Born charges found by perturbation theory with r²SCAN.", "The strongest bonds set the cubic forces' share, which says little of a loosely held atom.", "The carriers' medians are weighted by the heat that each mode carries, and that of the free path needn't be the product of the other two. These medians follow whichever modes still carry the heat, so more scattering can raise them.", "Branches are counted from the lowest at each wavevector.", "The phonons' mesh has 567 wavevectors, and a listed mode's share of the heat is that of all its equivalent wavevectors together. The modes nearest Γ also stand for the longer waves that the mesh misses, so their shares, and those of the lowest frequencies, depend on the mesh. The four-phonon rates are sampled at random, so the lifetime and share of a mode that is scattered mostly that way can be far off.", "Tunnelling between branches is in the conductivity, and is left out of the shares of the heat and of the medians.", "The grains' walls are taken to scatter every phonon. The values by axis within one grain have the bulk crystal's tunnelling.", "An element's sites are numbered in the order in which the structure lists them.", "Wavevectors q are in the reciprocal axes of the conventional cell.", "The remaining notes are on the crystal's structure and ground state.", "The gap in r²SCAN is typically 20 to 30% too narrow, by our tests."], "caution": "Some of these results are doubtful; see the notes after them.", "structure": {"cell": {"a": 5.04, "c": 7.069}, "sites": [["Li", "2d", "1/3", "2/3", 0.2608], ["Ba", "1a", 0, 0, 0], ["Mg", "1b", 0, 0, 0.5], ["P", "2d", "1/3", "2/3", 0.7495], ["O", "2d", "1/3", "2/3", 0.9671], ["O", "6g", 0.0615, 0.3599, 0.6795]], "relaxed_in": "r²SCAN", "starting_structure": "a calculated one from the Materials Project"}, "values": {"conductivity_W_per_m_K": 1.8, "conductivity_by_axis_W_per_m_K": {"a": 2.0, "b": 2.0, "c": 1.4}, "isotopically_pure_conductivity_W_per_m_K": 1.8, "conductivity_in_100_nm_grains_W_per_m_K": 1.6, "conductivity_by_axis_within_one_100_nm_grain_W_per_m_K": {"a": 1.8, "b": 1.8, "c": 1.2}, "frequency_below_which_heat_is_carried_in_100_nm_grains_cm-1": {"50%": 69, "90%": 393}, "percent_of_heat_by_the_lowest_three_branches_in_100_nm_grains": 69, "lattice_thermal_diffusivity_mm2_per_s": 0.55, "isochoric_heat_capacity_MJ_per_m3_K": 3.27, "heat_carriers": {"median_free_path_nm": 12, "median_speed_km_per_s": 3.5, "median_lifetime_ps": 2.9, "percent_of_heat_capacity_that_carries_half_the_heat": 0.29}, "frequency_below_which_heat_is_carried_cm-1": {"50%": 62, "90%": 321}, "percent_of_heat_by_frequency_cm-1": {"0 to 100": 71, "100 to 200": 13, "200 to 300": 6, "300 to 400": 3, "400 to 500": 3, "500 to 600": 1, "over 600": 4}, "percent_of_heat_by_branch": {"1": 19, "2": 32, "3": 23, "4": 3, "5": 2, "6": 1, "7 to 42": 19}, "modes_that_carry_the_most_heat": [{"branch": 2, "at": "q = (1/9, 0, 0)", "equivalent_wavevectors": 6, "frequency_cm-1": 36, "speed_km_per_s": 4.1, "lifetime_ps": 14, "percent_of_heat": 10.7}, {"branch": 3, "at": "q = (1/9, 0, 0)", "equivalent_wavevectors": 6, "frequency_cm-1": 57, "speed_km_per_s": 6.0, "lifetime_ps": 4.5, "percent_of_heat": 7.3}, {"branch": 2, "at": "q = (0, 1/9, 1/7)", "equivalent_wavevectors": 6, "frequency_cm-1": 41, "speed_km_per_s": 3.6, "lifetime_ps": 14, "percent_of_heat": 6.8}, {"branch": 1, "at": "q = (1/9, 0, 0)", "equivalent_wavevectors": 6, "frequency_cm-1": 31, "speed_km_per_s": 3.6, "lifetime_ps": 11, "percent_of_heat": 6.2}, {"branch": 3, "at": "q = (1/9, 0, 1/7)", "equivalent_wavevectors": 6, "frequency_cm-1": 69, "speed_km_per_s": 5.5, "lifetime_ps": 3.9, "percent_of_heat": 4.2}, {"branch": 2, "at": "q = (1/9, 0, 1/7)", "equivalent_wavevectors": 6, "frequency_cm-1": 42, "speed_km_per_s": 3.7, "lifetime_ps": 6.0, "percent_of_heat": 3.0}, {"branch": 3, "at": "q = (0, 1/9, 1/7)", "equivalent_wavevectors": 6, "frequency_cm-1": 69, "speed_km_per_s": 5.3, "lifetime_ps": 2.9, "percent_of_heat": 3.0}, {"branch": 1, "at": "q = (0, 0, 1/7)", "equivalent_wavevectors": 2, "frequency_cm-1": 26, "speed_km_per_s": 3.7, "lifetime_ps": 14, "percent_of_heat": 2.3}], "heat_capacity_weighted_anharmonic_linewidth_percent_of_frequency": 7.6, "that_linewidth_without_four_phonon_scattering_percent": 4.5, "cubic_forces_at_classical_thermal_displacements_percent_of_harmonic": 20, "four_phonon_percent_of_heat_carrying_phonons_scattering": 17, "tunnelling_percent_of_conductivity": 32}, "ground_state": {"method": "r²SCAN", "program": "dft", "energy_above_hull_meV_per_atom": 0, "magnetic_order": "none"}, "notes_on_the_results": {"notes": ["The conductivity would be 19% higher without four-phonon scattering, and unchanged in the relaxation-time approximation.", "Our own correction for the longest sound waves, which phono3py's mesh samples poorly, gives 13% of the conductivity.", "Tunnelling isn't calculated again for the mean values without four-phonon scattering, with one isotope of each element and in grains, but is held at 0.57 W/(m K).", "By the fitted force constants, the lowest optical mode at Γ is 127 cm⁻¹, moving the atoms mostly perpendicular to c, with 62% of its kinetic energy on Ba and 21% on O (14% on O2); and the lowest mode of the waves that double the cell, at A, is 67 cm⁻¹, moving the atoms mostly perpendicular to c, with 73% of its kinetic energy on Ba and 17% on O (12% on O2).", "At 600 K its phonons are strongly damped. Heat then also shifts their frequencies, which is left out, and can change the value by a third or more.", "A separate calculation of its harmonic spectrum, by frozen waves, found no imaginary mode at its own wavevectors."]}, "run_times": {"this_property": ["Drawing of randomly displaced supercells: 2 s on 4 vCPUs (Intel Xeon).", "r²SCAN single point, 40 runs: from 13 s (42 atoms, 2×2×2 k-mesh) to 39 s (56 atoms, 6 k-points) on 4 vCPUs, summing to 13 min.", "r²SCAN single point, 64 runs: from 7 s (70 atoms, 6 k-points) to 15 s (70 atoms, 2×2×2 k-mesh) on 16 vCPUs, summing to 11 min.", "r²SCAN DFPT permittivity and Born charges with their ground state (14 atoms, 72 k-points, further k-points of its own for the field's response): 8 s on 16 vCPUs (AMD EPYC).", "phono3py and FourPhonon, phonon Boltzmann transport with three-phonon scattering and randomly sampled four-phonon processes, after a fit of force constants to given forces (14 atoms, 567 three-phonon q-points): 3.0 min on 16 vCPUs (AMD EPYC).", "Together these used 4.6 vCPU-hours."]}}